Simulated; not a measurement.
{"film": "amorphous In–Zn oxide (In:Zn = 2:1)", "defect": "an oxygen vacancy", "method": "Plane-wave PAW DFT in VASP 6.6.1, with the potentials In_d, Ga_d_GW, Zn, O and H, at 450 eV, in a periodic amorphous cell of about 72 metal atoms, made self-consistent at the one k-point (¼, ¼, ¼). Each run begins with a rough one in PBEsol, which in a charged cell gives a BRMIX warning, as it starts from neutral atoms. Every run is a single point at a structure that r²SCAN relaxed in our DFT code, in a cell that a learned potential had quenched. A defect's structure is a minimum from a search about one site. It needn't be the lowest there, nor its charge the stable one. The cell has one defect for about 100 O, and a uniform background cancels any charge. Its O are matched to the perfect film's by the least movement, which also names any vacant site, and a distance from the defect is from the nearest of that site and its H. r²SCAN and LAK are meta-GGAs, and HSE06 is a screened hybrid. A quadrupole coupling, as NMR sees it, is C_Q = eQV_zz/h, where V_zz is the largest principal value in size of the electric field gradient at the nucleus, with the atoms at rest and no spin. η is that tensor's asymmetry, from 0 to 1, and near 1 the sign of C_Q means little. Q is 2.85783 for ²H, −25.58 for ¹⁷O, 772 for ¹¹⁵In, 107 for ⁷¹Ga and 122 for ⁶⁷Zn, in mb (Pyykkö, Mol. Phys. 116, 1328, 2018), the last good to 8%. The cores are frozen, so their polarisation is left out. The atoms described are any H, any hydroxyl's O, the nearest metal to any H on metal and, where electrons are trapped, the nearby metal or pair of metals whose spheres gain most s electrons in r²SCAN. Beside an H, those must also match the metals that hold the electrons in our DFT code. If that leaves no O or no metal, the most changed one is added, which is that within 4 Å whose 1s level the defect moves most, up or down. In, Ga and Zn count as bonded to O within 2.65, 2.35 and 2.5 Å, and to H within 2.45, 2.2 and 2.25, and H to O within 1.3.", "film's_making": "The film is modelled by 8 cubic, periodic and stoichiometric cells of 168 atoms, with no surface and no hydrogen of their own. A learned potential cooled each from a melt, at 30 K/ps from 1,900 to 700 K, at no pressure. Most compositions were cooled more slowly, but those like this one then tend to crystallise. r²SCAN relaxed the cells to zero pressure, though a cube keeps a shear stress of about 1 GPa, and aged them: it put a vacancy (neutral, and +2) or a proton at each O, or a hydride beside each metal atom, relaxed, undid that and relaxed again, and kept any form that was over 0.04 eV lower with no O–O or metal–metal bond. A wider search can still find lower ones. A sputtered or ALD film isn't made so, and its structure may differ.", "known_errors": "Against PySCF's r²SCAN with all electrons in 11 small molecules, the gradients at In, Ga and Zn were on average 10 to 12% too small with the usual potentials, and 2 to 4% with semicore ones, which free the next s and p shells. With either they were about 4% too small at O, and 3% too large at H. In four cells of amorphous InGaZnO₄, semicore potentials raised In's by 10%, Ga's by 9% and Zn's by 4%. No value here is corrected for that. In five defects' cells with the usual potentials, a cutoff of 600 eV or four k-points moved an element's in r²SCAN by under 1% on average. No larger cell was tried, and no second code has repeated a film.", "lab_check": "Against seven measured couplings of Zn, Ga and O in crystalline oxides and hydroxides, r²SCAN's median miss was 20%, which misses our bar of 15%, LAK's 20% and HSE06's 18%. r²SCAN's were 20 to 26% too small at three Ga, 43% at the one Zn, and up to 17% too large at three O. With semicore potentials, which we tried afterwards, its median miss was 18%. We found none at In or H, or in a film.", "series": "Quadrupole couplings: oxygen vacancies in amorphous In–Zn oxide (In:Zn = 2:1)", "cell": {"name": "cell 3, site 115", "atoms_with_no_defect": "In48 Zn24 O96", "side_Å": 13.03, "film's_density_g/cm³": 6.48}, "charge": "+2", "metals_about_the_vacant_site_in_the_perfect_film": "In3Zn", "atoms_within_4_Å_of_the_defect_or_described_below,_by_their_numbers_in_this_cell,_xyz_in_Å": "the vacant site: 0.00 0.00 0.00; Zn 53: 1.27 -0.48 -1.66; O 122: -0.84 0.61 1.96; O 130: 1.99 1.04 -0.70; In 33: 0.79 -0.82 2.14; In 36: -2.37 0.83 0.00; O 110: -1.23 2.32 -0.72; O 82: -0.16 -2.55 1.27; In 10: 0.66 2.92 -0.21; O 75: -2.82 -1.08 0.59; O 80: 2.09 -2.20 -1.40; O 149: 0.84 -0.47 -3.46; Zn 52: -0.25 2.38 2.79; O 126: 1.41 2.99 1.70; O 114: 2.64 -1.76 2.05; O 88: -3.15 0.76 -2.14; O 93: 1.67 0.66 3.51; Zn 66: 3.01 -2.58 0.26; In 30: -2.03 -0.51 3.39", "about_this_form": ["The film doesn't go back once this defect is undone, so its changes include a lasting rearrangement."], "nuclei": [{"nucleus": "¹⁷O of atom 122", "is": "the most changed O within 4 Å", "neighbours_(and_how_many_O_each_metal_has)": "Zn at 2.04 Å (4 O), In at 2.17 Å (5 O), In at 2.18 Å (5 O), In at 2.50 Å (5 O)", "from_the_defect_Å": 2.21, "in_the_perfect_film": "Zn at 1.98 Å (5 O), In at 2.06 Å (5 O), In at 2.24 Å (6 O)", "moved_from_there_Å": 0.96, "in_the_perfect_film_in_r²SCAN": {"C_Q_MHz": 2.93, "η": 0.82}, "C_Q_MHz": {"r²SCAN": 1.72, "LAK": 1.7, "HSE06": 1.82}, "η": {"r²SCAN": 0.4, "LAK": 0.48, "HSE06": 0.32}}, {"nucleus": "¹¹⁵In of atom 30", "is": "the most changed metal within 4 Å", "neighbours": "O at 2.03, 2.12, 2.18, 2.24 and 2.26 Å; nearest metal In at 3.08 Å", "from_the_defect_Å": 3.99, "in_the_perfect_film": "O at 2.03, 2.06, 2.15, 2.22 and 2.22 Å; nearest metal Zn at 2.98 Å", "moved_from_there_Å": 0.17, "in_the_perfect_film_in_r²SCAN": {"C_Q_MHz": 341, "η": 0.17}, "C_Q_MHz": {"r²SCAN": 351, "LAK": 346, "HSE06": 369}, "η": {"r²SCAN": 0.44, "LAK": 0.44, "HSE06": 0.44}}], "other_atoms_within_4_Å": {"columns": "the atom (and its neighbours), its distance from the defect in Å, C_Q in MHz in the perfect film in r²SCAN, the same here in r²SCAN, LAK and HSE06, and η here in r²SCAN", "rows": ["Zn 53 (3 O, was 4 O) 2.14 30.8 48.3 49.2 49.2 0.21", "O 130 (In3Zn) 2.35 -2.35 -2.33 -2.37 2.29 0.97", "In 33 (5 O) 2.43 -67 298 293 317 0.44", "In 36 (5 O) 2.51 -223 -388 -385 -410 0.58", "O 110 (In3, was In4) 2.73 2.63 4.46 4.03 4.76 0.33", "O 82 (In2Zn) 2.85 4.03 5.91 5.59 6.16 0.65", "In 10 (5 O) 3.00 127 -309 -307 -328 0.83", "O 75 (In3) 3.07 2.87 3.81 3.62 3.94 0.38", "O 80 (Zn4) 3.34 -1.07 1.72 1.74 1.76 0.77", "O 149 (InZn2) 3.59 4.26 4.74 4.27 4.93 0.52", "Zn 52 (4 O, was 5 O) 3.68 -12.1 -13.7 -13.9 -14.4 0.39", "O 126 (In3Zn) 3.72 3.36 4.55 4.26 4.78 0.41", "O 114 (In2Zn2) 3.78 -3.01 -3.10 -2.89 -3.30 0.18", "O 88 (In4, was In3) 3.88 4.54 1.78 -1.59 1.89 0.91", "O 93 (In3, was In3Zn) 3.94 2.62 4.38 4.06 4.67 0.21", "Zn 66 (4 O) 3.97 26.8 24.0 24.4 24.5 0.57"]}, "run_times": ["r²SCAN ground state, with core levels and field gradients, in VASP, 2 runs (167 to 168 atoms): 779 to 948 s each on 16 vCPUs (Intel Xeon).", "LAK ground state, with core levels and field gradients, in VASP (167 atoms): 663 s on 16 vCPUs (AMD EPYC).", "HSE06 ground state, with core levels and field gradients, in VASP (167 atoms): 2,504 s on 16 vCPUs (AMD EPYC)."]}